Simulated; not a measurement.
{"formula": "MoS2", "space_group": "R3m", "property": "a dopant's or impurity's charge states, levels and formation energy", "of": {"defect": "Ta on Mo's site"}, "series": ["Guests on Mo's site in MoS2 (R3m)", "Ta on Mo's site in different crystals"], "results": {"r²SCAN+rVV10": {"method": {"name": "r²SCAN+rVV10 supercell at one k-point, searched from several starting structures in PBEsol, corrected for its size, and set against HSE06's band edges, with the energies of the states that are stable or nearly so from a larger supercell of 96 atoms at four k-points", "program": "VASP 6.6.1 for the supercells and the alignment of the band edges, and our DFT code for the host's permittivities, gap in HSE06 and competing phases, with our own scripts for the search, the relaxations and the size correction", "known_error": "As it's run here, against 33 measured levels of 4d and 5d metals on a site (21 in Si or Ge), this method was 0.18 eV off on average, or 14% of the gap (35% at worst), and mostly too high, where guessing mid-gap is 26% off. Any that it didn't find in the gap (5) count as at its edge. That passed our mark. As it's run here, 16 levels of single donors were 0.12 eV from measured ones on average, or 39% of their mean depth. It gave no value for 4 more, which may be the harder ones. The tests of the method as it's run here weren't blind: the calculation, and our rules for which values count, were refined after results on those cases had been seen, though nothing was fitted to them. With earlier builds and no larger supercell, a blind test missed our pass mark on 20 donors, whose depths were 0.15 eV from measured ones on average (75% of the mean depth). Formation energies were checked only for 8 interstitial 3d metals in Si, and were 0.43 eV (16%) from measured ones on average, and mostly too low.", "formation_energies": "They are VASP's, all lowered by 0.04 eV, which is our DFT code's difference from it on single points at a charge of −1, each with its own elements. That is because VASP's PAW files here are lighter."}, "values": {"host_band_gap_in_HSE06_eV": 1.43, "stable_charges": [0, -1], "transition_levels": [{"charges": "0/-1", "rests_on": "a hydrogen-like model with r²SCAN's band mass", "above_valence_band_eV": 0.08, "below_conduction_band_eV": 1.34, "kind": "shallow acceptor"}], "formation_energy_with_fermi_level_at_valence_band_top_eV": {"0": 0.07, "-1": 0.16}, "formation_energy_with_fermi_level_in_mid_gap_eV": -0.56, "growth_for_these_energies": {"favours_the_defect": "most", "chemical_potentials_from_elements_at_0_K_eV": {"Ta": -3.19, "Mo": -2.54}, "in_equilibrium_with": ["solid Ta₄MoS₁₀ from the Materials Project"]}}, "bader_charges": {"method": "Bader's partition of r²SCAN+rVV10's density in our DFT code, on VASP's structures and spins, in units of e. They are usually much smaller than formal charges.", "by_the_cell's_charge": {"−1": {"guest": 1.84, "atom_that_it_replaces": 1.33, "nearest_neighbours": [{"element": "S", "count": 6, "mean_charge": -0.77, "in_the_perfect_crystal": -0.66}]}}}, "second_code": {"method": "Our DFT code repeated the stable states in r²SCAN+rVV10 as single points on VASP's structures and spins, with its own PAW files and its own energies of the elements. It then searched each for a lower electronic state, with the spin free and the atoms held. The structures, the band edges, any change in a larger supercell and any hydrogen-like estimate are taken from the first calculation, so those aren't checked.", "formation_energy_from_the_elements_in_mid_gap": {"VASP_eV": -1.17, "dft_eV": -1.21, "difference_as_percent": -3.5}, "search_by_charge": {"−1": "It found no state more than 0.05 eV lower."}}}, "HSE06": {"method": {"name": "HSE06 supercell at one k-point, with the atoms relaxed from where r²SCAN+rVV10 left them after a search in PBEsol, and corrected for its size, with r²SCAN+rVV10's changes of energy in a larger supercell of 96 atoms at four k-points", "program": "Our DFT code, after the semilocal runs in VASP 6.6.1, with our own scripts for the search, the relaxations and the size correction", "known_error": "As it's run here, against 33 measured levels of 4d and 5d metals on a site (21 in Si or Ge), this method was 0.12 eV off on average, or 10% of the gap (32% at worst), and mostly too high, where guessing mid-gap is 26% off. Any that it didn't find in the gap (6) count as at its edge. That passed our mark. As it's run here, 19 levels of single donors were 0.10 eV from measured ones on average, or 32% of their mean depth. It gave no value for 1 more, which may be the harder ones. The tests of the method as it's run here weren't blind: the calculation, and our rules for which values count, were refined after results on those cases had been seen, though nothing was fitted to them. With an earlier build of VASP, no larger supercell and the atoms held, a blind test missed our pass mark on 20 donors, whose depths were 0.13 eV from measured ones on average (59% of the mean depth)."}, "values": {"host_band_gap_eV": 1.3, "stable_charges": [0, -1], "transition_levels": [{"charges": "0/-1", "rests_on": "a hydrogen-like model with r²SCAN's band mass", "above_valence_band_eV": 0.08, "below_conduction_band_eV": 1.21, "kind": "shallow acceptor"}]}}, "DD-RSH-CAM": {"method": {"name": "DD-RSH-CAM supercell at one k-point, with the atoms relaxed from where r²SCAN+rVV10 left them after a search in PBEsol, and corrected for its size, with r²SCAN+rVV10's changes of energy in a larger supercell of 96 atoms at four k-points", "program": "Our DFT code, after the semilocal runs in VASP 6.6.1, with our own scripts for the search, the relaxations and the size correction", "known_error": "As it's run here, against 31 measured levels of 4d and 5d metals on a site (21 in Si or Ge), this method was 0.17 eV off on average, or 13% of the gap (32% at worst), and mostly too high, where guessing mid-gap is 25% off. Any that it didn't find in the gap (6) count as at its edge. That passed our mark. It gave no value for 2 more. As it's run here, 20 levels of single donors were 0.15 eV from measured ones on average, or 50% of their mean depth, and mostly too deep. The tests of the method as it's run here weren't blind: the calculation, and our rules for which values count, were refined after results on those cases had been seen, though nothing was fitted to them. With an earlier build of VASP, no larger supercell and the atoms held, a blind test missed our pass mark on 17 donors, whose depths were 0.19 eV from measured ones on average (79% of the mean depth)."}, "values": {"host_band_gap_eV": 1.32, "stable_charges": [0, -1], "transition_levels": [{"charges": "0/-1", "rests_on": "a hydrogen-like model with r²SCAN's band mass", "above_valence_band_eV": 0.08, "below_conduction_band_eV": 1.24, "kind": "shallow acceptor"}]}}}, "agreement": "The functionals r²SCAN+rVV10, HSE06 and DD-RSH-CAM agree that this defect can turn negative (an acceptor level), and that it is stable at a charge of 0 and −1. A level counts here however deep it is, and needn't dope the crystal. The one level that can be compared is (0/−1): r²SCAN+rVV10, HSE06 and DD-RSH-CAM make it shallow by the same hydrogen-like model, and differ by under 1% of the gap. These results aren't independent: the hybrids start from r²SCAN+rVV10's structures and spins, or from each other's, and try no other charge, and r²SCAN+rVV10 takes HSE06's band edges.", "formation_energy_from_the_elements_in_mid_gap": {"about": "The guest comes from its element at 0 K, and any atom that it replaces returns to its own, so no compound limits their chemical potentials. The Fermi level is in the middle of HSE06's gap, and each method has its own lowest charge there. The elements have r²SCAN's structures and magnetic orders in each method, but for weak moments and moves worth under 0.05 eV, and any change that r²SCAN found in a larger supercell is added in each. Unless it's noted otherwise, the r²SCAN and rev-vdW-DF2 values are VASP's, shifted by our DFT code's difference from it on single points in r²SCAN. The HSE06 value comes from the same code and supercells as its levels, with no dispersion forces. The rev-vdW-DF2 value comes from single points in VASP on r²SCAN's structures and spins, at each charge within 0.5 eV of the lowest in r²SCAN. HSE06's and rev-vdW-DF2's formation energies haven't been checked against measurements. HSE06's value rests on elemental Mo and Ta, and a hybrid is poorly suited to a metal with partly filled d bands.", "r²SCAN+rVV10": {"program": "VASP, shifted towards our DFT code", "charge": -1, "energy_eV": -1.21}, "HSE06": {"program": "our DFT code", "charge": -1, "energy_eV": -1.39, "by_charge_with_fermi_level_at_valence_band_top_eV": {"−1": -0.74}}, "rev-vdW-DF2": {"program": "VASP, shifted towards our DFT code", "charge": -1, "energy_eV": -1.1}, "agreement": {"on_the_sign": "they agree", "spread_eV": 0.29, "spread_as_percent_of_the_mean_size": 24}}, "explaining_quantities": {"about": "These are for the first supercell, and the charges that came out stable, except those whose energy is only an estimate. Each functional relaxes from the last one's structure, and stops once it's predicted to gain under 8 meV more (16 in r²SCAN, after its first step), so distances may be a few hundredths of an Å off its own minimum, or still the last one's. One k-point can split bonds that should be equal, by as much as 6% for a soft centre in a narrow gap, and so a splitting of that size doesn't show a real distortion. A guest's move off its site may be false too. Orbitals are Kohn–Sham ones at the supercell's one k-point, which misses the band edges, and count from that functional's own valence-band top with no correction for the cell's charge, so they aren't transition levels. The nearest atoms needn't all be bonded.", "host_band_edges_on_r²SCAN+rVV10's_structure_with_the_mean_potentials_aligned": {"r²SCAN+rVV10": {"valence_band_top_eV": 0.0, "conduction_band_bottom_eV": 1.03}, "HSE06": {"valence_band_top_eV": -0.29, "conduction_band_bottom_eV": 1.14}}, "host_static_permittivity_in_r²SCAN_principal_values": [5.9, 14.9, 14.9], "r²SCAN+rVV10": {"moments_and_shares": "within VASP's atomic spheres", "nearest_atoms_of_the_replaced_atom_Å": {"S": [2.4, 2.4, 2.4, 2.4, 2.4, 2.4]}, "by_charge": {"-1": {"no_atom_moved_in_this_functional": true, "nearest_atoms_Å": {"S": [2.44, 2.44, 2.44, 2.44, 2.44, 2.45]}, "guest_off_its_site_Å": 0.0, "largest_move_of_a_host_atom_Å": 0.05, "the_cell's_moment_μB": 0, "highest_filled_orbital": {"eV": -0.42, "percent_on_the_guest": 6}, "lowest_empty_orbital": {"eV": 1.17, "percent_on_the_guest": 0}}}}, "HSE06": {"moments_and_shares": "Hirshfeld's and Voronoi's, in our DFT code", "nearest_atoms_of_the_replaced_atom_Å": {"S": [2.39, 2.39, 2.39, 2.39, 2.39, 2.39]}, "by_charge": {"-1": {"no_atom_moved_in_this_functional": true, "nearest_atoms_Å": {"S": [2.43, 2.43, 2.43, 2.43, 2.43, 2.44]}, "guest_off_its_site_Å": 0.0, "largest_move_of_a_host_atom_Å": 0.05, "the_cell's_moment_μB": 0, "highest_filled_orbital": {"eV": -0.5, "percent_on_the_guest": 5}, "lowest_empty_orbital": {"eV": 1.58, "percent_on_the_guest": 0}}}}, "DD-RSH-CAM": {"moments_and_shares": "Hirshfeld's and Voronoi's, in our DFT code", "nearest_atoms_of_the_replaced_atom_Å": {"S": [2.39, 2.39, 2.39, 2.39, 2.39, 2.39]}, "by_charge": {"-1": {"no_atom_moved_in_this_functional": true, "nearest_atoms_Å": {"S": [2.43, 2.43, 2.43, 2.43, 2.43, 2.44]}, "guest_off_its_site_Å": 0.0, "largest_move_of_a_host_atom_Å": 0.05, "the_cell's_moment_μB": 0, "highest_filled_orbital": {"eV": -0.48, "percent_on_the_guest": 5}, "lowest_empty_orbital": {"eV": 1.6, "percent_on_the_guest": 0}}}}}, "structure": {"host": {"relaxed_in": "r²SCAN+rVV10", "relaxed_by": "our DFT code", "cell": {"a": 3.175, "c": 18.585}, "sites": [["Mo", "3a", 0, 0, 0], ["S", "3a", 0, 0, 0.2497], ["S", "3a", 0, 0, 0.417]], "starting_structure": "a measured one from the Crystallography Open Database"}, "defect_in_r²SCAN+rVV10": {"supercell_vectors_Å": [[6.351, -3.667, -6.195], [0.0, 7.333, -6.195], [6.351, 3.667, 6.195]], "the_16_nearest_atoms_from_the_guest_by_charge_Å": {"-1": [["S", 1.62, -0.93, -1.57], ["S", -1.62, -0.93, -1.57], ["S", -1.62, -0.94, 1.57], ["S", 1.62, -0.94, 1.57], ["S", 0.0, 1.87, 1.57], ["S", 0.0, 1.87, -1.57], ["Mo", 3.19, 0.0, 0.0], ["Mo", 1.6, 2.77, 0.0], ["Mo", -1.6, 2.77, 0.0], ["Mo", -3.19, 0.0, 0.0], ["Mo", 1.6, -2.77, 0.0], ["Mo", -1.6, -2.77, 0.0], ["S", 0.0, -3.66, 1.55], ["S", 3.17, 1.83, 1.55], ["S", 0.0, -3.67, -1.55], ["S", -3.18, 1.83, 1.55]]}}}, "notes": {"on all the methods": ["Charges from +1 to −1 were calculated, in a supercell of 48 atoms whose images lie 9.6 Å apart. There, at one mean-value k-point, away from Γ, VASP relaxed 20 defect structures with PBEsol, and then, with r²SCAN+rVV10, the best at each charge that the defect held. A relaxation stops, often at its first step in the second functional, once it is predicted to gain under 4 meV more in the first or 8 meV in the second (16 after its first step), and that gain is counted. One that runs out of steps may have up to 50 meV left. The size correction (after Kumagai and Oba) uses a static permittivity of 5.9 to 14.9 by axis. That correction takes the crystal as uniform, and served for the search's comparisons of sites, structures and spins in PBEsol and r²SCAN+rVV10, and for relaxation energies. For the formation energies and levels it was then replaced, in each functional and supercell, by a like correction for a Gaussian charge in a stack of dielectric slabs, one for each layer, with 0.7 Å of vacuum between them and the same overall permittivities. That includes a dipole across the nearest gap between layers, whose size was matched to the far atoms' potentials. None of the tests against measurements used the slabs. Of the structures in PBEsol, 8 began from random distortions, at charges of 0 and −1. Where PBEsol left other forms near the best there, the lowest few were relaxed in r²SCAN+rVV10 too. That stage found no clearly lower state that is counted.", "Only the nearest neighbours are listed, so longer bonds may be left out.", "Every value leaves out spin–orbit coupling, which in r²SCAN+rVV10 narrows the host's gap by 0.03 eV (3%). It is strong in the 5d shell of Ta, so any level or spin that involves that shell is less sure.", "The host was relaxed with its symmetry kept. On a coarser k-mesh that both codes took, VASP's gap with the supercell's PAW files differs from our DFT code's in HSE06 by +0.014 eV (+1.0%), and in DD-RSH-CAM by +0.005 eV (+0.4%).", "DD-RSH-CAM's share of exact exchange comes from the electronic permittivity in r²SCAN, and wasn't made self-consistent. Fitted to the screening in the random-phase approximation on r²SCAN's bands, its inverse range is 1.39 Å⁻¹.", "The search can still miss a lower structure. In 91 settled defects of a random sample, twelve further random starting structures at each charge that they held lowered the least energy at some Fermi level by over 0.1 eV in 11, in r²SCAN's first supercell. The median of those falls was 0.4 eV (17% of the gap), and the largest 1.9 eV. Counting unstable charges too, 27 of 424 states fell by over 0.1 eV. This record's values include no such further random structures.", "To scale any error here, 0.1 eV is 7% of this crystal's gap in HSE06. The tests and other runs of ours that the methods' notes cite mostly used earlier builds of the programs."], "on r²SCAN+rVV10": ["Aligned by the mean electrostatic potential, HSE06's valence-band top lies 0.29 eV below r²SCAN+rVV10's, and its conduction-band bottom 0.11 eV above r²SCAN+rVV10's, whose gap is 1.03 eV with the supercell's settings. Unless it is said below, a deep level stays put while those edges move, so its depth changes by that edge's shift.", "With r²SCAN+rVV10, VASP also relaxed the states that are stable or nearly so in a larger supercell, of 96 atoms whose images lie 12.7 Å apart, and corrected them likewise. That changed their energies by +0.03 eV at −1. In that cell they and the perfect crystal were last relaxed with four k-points in place of one, which by itself changed their energies by up to 0.01 eV. The results include those changes, while the structures are the first cell's. Any other charge takes the change of the nearest one that was repeated. Counting from the valence-band top, the first cell alone gave (0/−1) shallow, about 0.083 eV from the valence-band top by a hydrogen-like model.", "The level (0/−1) is shallow: no deeper state of its hole was found by a search that began in PBEsol, and a hydrogen-like model with a calculated band mass of 0.74 free-electron masses binds it by roughly 0.083 eV.", "At a charge of −1, it has 6 S at 2.44 Å, where Mo had 6 S at 2.40 Å.", "Each layer's mean position in its plane was held, since in a supercell one defect can make whole layers slide, as it couldn't in a large crystal. Where Ta has a partly filled d or f shell, its levels are less sure, since r²SCAN misplaces such a shell.", "With the Fermi level at the valence-band top, the formation energy is 0.96 eV at a charge of +1. By these runs that charge is never stable, and in a larger cell the defect may not keep it.", "With the Fermi level less than 1.27 eV below the conduction-band bottom its energy is below zero, so it would form until it had pushed the Fermi level back.", "The chemical potentials rest on energies at 0 K in r²SCAN+rVV10, by our DFT code, of the elements, the host and any competing phases, each relaxed within its symmetry and searched for lower magnetic states in small cells. Those phases were picked from lists of known and predicted crystals by earlier calculations and learned potentials' estimates, so one may have been missed. Unmeasured cells that seem to be only the host with a little of the guest weren't counted.", "The formation energy depends only on the difference between the two chemical potentials, and other pairs may give the same.", "The potentials depend on a compound of which our lists have no measured structure. If it isn't really so stable, the defect would usually cost less."], "on HSE06": ["Our DFT code then relaxed the perfect cell and three of the defect's structures in HSE06, on the same lattice but without dispersion forces. The perfect cell's atoms moved by up to 0.02 Å, which gained 0.12 eV, and the defect's structures were given the same moves beforehand. The valence-band top and the gap of 1.30 eV are HSE06's by our DFT code for the crystal's own cell, whose atoms were relaxed likewise, but on a k-mesh and with its symmetry kept. That narrowed the gap by 0.13 eV.", "At each structure's end our DFT code searched for a lower electronic state, with the net spin free. The atoms were held in that search, so it can miss a state that is lower only once they have moved. For the states that count it found none more than 0.03 eV lower.", "With r²SCAN+rVV10, VASP also relaxed the states that are stable or nearly so in a larger supercell, of 96 atoms whose images lie 12.7 Å apart, and corrected them likewise. That changed their energies by +0.03 eV at −1. In that cell they and the perfect crystal were last relaxed with four k-points in place of one, which by itself changed their energies by up to 0.01 eV. HSE06 wasn't run in that cell, and its energies at those charges are given the same changes. Any other charge takes the change of the nearest one that was repeated.", "As the Fermi level rises through the gap, the defect's charge goes from 0 to −1. (0/−1) is shallow: no deeper state of its hole was found, and a hydrogen-like model with a calculated band mass of 0.74 free-electron masses binds it by roughly 0.083 eV. No positive state was found to be stable in the gap (though the crossing (+1/−1) lies only 0.34 eV inside the valence band).", "Counting from the valence-band top, the study from r²SCAN+rVV10's energies, in HSE06's gap of 1.43 eV on r²SCAN's structure, has (0/−1) shallow, about 0.083 eV from the valence-band top by a hydrogen-like model.", "At a charge of −1, it has 6 S at 2.43 Å, where Mo had 6 S at 2.39 Å.", "The defect's own relaxation in HSE06 gained 0.00 eV at +1, 0.00 eV at 0 and 0.00 eV at −1.", "Each layer's mean position in its plane was held, since in a supercell one defect can make whole layers slide, as it couldn't in a large crystal. Where Ta has a partly filled d or f shell, its levels are less sure, since its starting structures and spins come from semilocal functionals, and a hybrid too can misplace such a shell.", "A shallow level's depth isn't the hybrid's own, since the model takes the mass and permittivity that the study in r²SCAN used."], "on DD-RSH-CAM": ["Our DFT code then relaxed the perfect cell and three of the defect's structures in DD-RSH-CAM, on the same lattice but without dispersion forces. The perfect cell's atoms moved by up to 0.02 Å, which gained 0.13 eV, and the defect's structures were given the same moves beforehand. The valence-band top and the gap of 1.32 eV are DD-RSH-CAM's by our DFT code for the crystal's own cell, whose atoms were relaxed likewise, but on a k-mesh and with its symmetry kept. That narrowed the gap by 0.13 eV. DD-RSH-CAM's share of exact exchange falls from 100% at short range to 8% at long range, which is the inverse of the crystal's electronic permittivity, and is half way between at 0.3 Å. Where a band edge is made of d levels whose shell isn't full, DD-RSH-CAM's gap can be far too wide: by 1 to 3 eV in the monoxides from MnO to NiO (Liu et al., 2020, J. Phys.: Condens. Matter 32, 015502). In our tests it is 0.7 eV too wide in TiO₂, whose shell is empty, and in LiCoO₂, whose cobalt has no moment, it is 6.5 eV where HSE06 gives 4.2.", "At each structure's end our DFT code searched for a lower electronic state, with the net spin free. The atoms were held in that search, so it can miss a state that is lower only once they have moved. For the states that count it found none more than 0.03 eV lower.", "With r²SCAN+rVV10, VASP also relaxed the states that are stable or nearly so in a larger supercell, of 96 atoms whose images lie 12.7 Å apart, and corrected them likewise. That changed their energies by +0.03 eV at −1. In that cell they and the perfect crystal were last relaxed with four k-points in place of one, which by itself changed their energies by up to 0.01 eV. DD-RSH-CAM wasn't run in that cell, and its energies at those charges are given the same changes. Any other charge takes the change of the nearest one that was repeated.", "As the Fermi level rises through the gap, the defect's charge goes from 0 to −1. (0/−1) is shallow: no deeper state of its hole was found, and a hydrogen-like model with a calculated band mass of 0.74 free-electron masses binds it by roughly 0.083 eV. No positive state was found to be stable in the gap (though the crossing (+1/−1) lies only 0.29 eV inside the valence band).", "Counting from the valence-band top, the study from r²SCAN+rVV10's energies, in HSE06's gap of 1.4 eV, has (0/−1) shallow, about 0.083 eV from the valence-band top by a hydrogen-like model.", "At a charge of −1, it has 6 S at 2.43 Å, where Mo had 6 S at 2.39 Å.", "The defect's own relaxation in DD-RSH-CAM gained 0.00 eV at +1, 0.00 eV at 0 and 0.00 eV at −1.", "Each layer's mean position in its plane was held, since in a supercell one defect can make whole layers slide, as it couldn't in a large crystal. Where Ta has a partly filled d or f shell, its levels are less sure, since its starting structures and spins come from semilocal functionals, and a hybrid too can misplace such a shell.", "A shallow level's depth isn't the hybrid's own, since the model takes the mass and permittivity that the study in r²SCAN used."]}, "run_times": ["HSE06 single point, with a search for lower states, in our DFT code (48 atoms): 139 s on 8 vCPUs (AMD EPYC).", "HSE06 relaxation, with a search for lower states, in our DFT code, 4 runs (48 atoms): 68 to 349 s each on 8 vCPUs (AMD EPYC).", "HSE06 band edges of the host in our DFT code (3 atoms): 7 s on 16 vCPUs (AMD EPYC).", "HSE06 relaxation of the host's own cell in our DFT code (3 atoms): 12 s on 8 vCPUs (AMD EPYC).", "HSE06 band edges of the host in our DFT code (3 atoms): 26 s on 8 vCPUs (Intel Xeon).", "DD-RSH-CAM single point, with a search for lower states, in our DFT code (48 atoms): 165 s on 8 vCPUs (AMD EPYC).", "DD-RSH-CAM relaxation, with a search for lower states, in our DFT code, 4 runs (48 atoms): 103 to 840 s each on 8 vCPUs (AMD EPYC, Intel Xeon).", "DD-RSH-CAM band edges of the host in our DFT code (3 atoms): 7 s on 16 vCPUs (AMD EPYC).", "DD-RSH-CAM relaxation of the host's own cell in our DFT code (3 atoms): 15 s on 8 vCPUs (Intel Xeon).", "DD-RSH-CAM band edges of the host in our DFT code (3 atoms): 17 s on 8 vCPUs (Intel Xeon).", "HSE06 single point of a reference in our DFT code, 2 runs (1 atoms): 11 to 13 s each on 8 vCPUs (AMD EPYC).", "r²SCAN+rVV10 single point, with a search for lower states, in our DFT code, 2 runs (48 atoms): 67 to 103 s each on 8 vCPUs (AMD EPYC).", "r²SCAN+rVV10 single point of a reference in our DFT code, 2 runs (1 atoms): 4 to 7 s each on 8 vCPUs (AMD EPYC, Intel Xeon)."]}